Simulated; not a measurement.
{"formula": "NiPd3Se6", "space_group": "R3", "property": "altermagnetism and spin splitting", "method": {"name": "r²SCAN", "program": "dft", "known_error": "Its classing of a given order agreed with a second analysis for all 137 antiferromagnets in our tests, so it is as sure as the calculated order and structure."}, "notes": ["The remaining notes are on the crystal's structure and ground state.", "Without a U, r²SCAN can turn an insulating sulfide or selenide with moments into a metal, as r²SCAN did GaV₄S₈ in our tests, though most such metals had no gap in HSE06 either."], "caution": "The crystal's structure or ground state is in some doubt; see the notes after the results.", "values": {"is_altermagnet": false, "largest_spin_moment_within_a_sphere_μB": 0.46}, "structure": {"cell": {"a": 6.389, "c": 16.688}, "sites": [["Ni", "3a", 0, 0, 0], ["Pd", "3a", 0, 0, 0.1946], ["Pd", "3a", 0, 0, 0.499], ["Pd", "3a", 0, 0, 0.6928], ["Se", "9b", 0.0044, 0.7037, 0.093], ["Se", "9b", 0.0145, 0.3608, 0.2643]], "relaxed_in": "r²SCAN", "starting_structure": "a calculated one from the Alexandria database"}, "ground_state": {"method": "r²SCAN", "program": "dft", "energy_above_hull_meV_per_atom": 60, "magnetic_order": "antiferromagnetic", "kind_of_order_is_decided_in_this_method": false}, "notes_on_the_results": {"notes": ["In the calculated order, spins are opposed in 2/3 of the Ni–Ni pairs at 6.39 Å and in 1/3 at 6.67 Å. The real crystal's pattern can be another.", "It isn't an altermagnet, since a translation takes one spin's atoms to the other's, which makes the two spins' bands the same at every k-point. None of the orders that were searched is one.", "The remaining notes are on the crystal's structure and ground state.", "The magnetic order is undecided, since the lowest states are too close to rank with confidence. DFT often gives a metal weak moments that the real one lacks, so this one's may not be real."]}}